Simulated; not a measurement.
{"subject": "A step of wet etching: the B–N bond of B(NH₂)(OH)–NHB(NH₂)₂, attacked in water by HF with H₃O⁺, with 3 further water molecules", "context": "The cluster is a free molecule that stands for one site of boron nitride, with no lattice to hold it. The etchant is met in acidified HF. Clusters and etchants are crossed systematically, so this needn't be a workable etch, and one step's rate isn't a film's etch rate.", "cluster_smiles": "NB(N)[NH:2][B:1](N)O", "etchant_smiles": "[FH:3].[OH3+]", "numbered_atoms": "1 is the centre, 2 leaves it, and 3 or an atom like it attacks. Protons on N, O, S and halogens are free to move, so the names are of the starting forms.", "total_charge": 1, "method": {"search": "A learned potential (OrbMol-v2), with a correction for the solvent that we fitted to DFT, searched at random for the complexes, intermediates and saddles, with protons passing directly or by way of the other molecules. It kept only paths on which the named etchant breaks the named bond, though a water may bind the centre too, and which leave the cluster's other bonds whole. So an attack by another of the molecules, on another bond or on a capping group may be faster. Most of that search ran on a quicker network that we taught to copy the potential, which then refined the lowest. All structures are closed shells, so no path by way of radicals, or of the solid's own electrons and holes, was searched.", "structures_and_vibrations": "B3LYP-D4 in PySCF, in a C-PCM continuum of water with SMD's radii (but at least 2 Å for metals), then converged the lowest candidates, followed each saddle downhill to both its ends by relaxations in short steps, and gave the vibrations, by differences of its forces. Its basis is def2-SVP on H to F, and def2-TZVP on heavier atoms without the main groups' f functions, with diffuse functions on N, chalcogens and halogens. Every structure, vibration and energy here is from DFT or beyond. ", "energies": "Final energies are single points by PySCF, in the def2-TZVPD basis with density fitting, in SMD's continuum of water at 25 °C, with SMD18's radii for Br and I and at least 2 Å for each metal. Elements past Kr have def2's scalar-relativistic core potentials, and there is no other relativity, no spin–orbit coupling and no counterpoise correction. The second continuum is C-PCM, with 1.2 times the van der Waals radii (1.32 Å for H, and at least 2.4 Å for metals) and no surface tensions. The values in a vacuum are on the same structures. There most ions with two or more negative charges don't bind their last electrons, which only the basis holds in. CCSD(T) is a composite estimate of its basis limit in a vacuum, with ωB97M-V's solvation energy added: Hartree–Fock in quadruple zeta, MP2's correlation extrapolated from triple and quadruple zeta (both by PySCF), and Psi4's DLPNO-CCSD(T) less its local MP2 in triple zeta, with its normal cut-offs, but for a tight one on pairs and looser ones on triples. The bases are jun-cc-pV(n+d)Z for H, B to F and Al to Cl, cc-pwCVnZ for the d block, and aug-cc-pwCVnZ less its highest diffuse shell for the heavier p block, with core potentials from Cu on. The d block's outer cores and the heavier p block's d shells are correlated, and other cores are frozen. On 14 small reactions of ours, the local approximation was 0.014 eV (0.6% of their mean size) from canonical CCSD(T) on average, and at most 0.04 eV (3%), and bound every complex a little too weakly.", "charges_and_bond_orders": "Charges, Wiberg's bond orders (both in intrinsic atomic orbitals) and frontier levels are ωB97M-V's in SMD. Atoms are numbered by their lines in that point's own structure, and angles are in degrees.", "free_energies": "A free energy adds to each method's energy the zero-point and thermal terms of a rigid rotor and harmonic oscillator, with Grimme's free-rotor entropy for soft modes, at 1 mol/L. Each state is the lowest arrangement that was found for it, with no symmetry number or entropy of conformers, so values are for one bond. Changes of conformer and of hydrogen bonds, the moves of protons away from an intermediate's centre or within the reactants' and products' complexes, and a metal's uptake of water are all taken to be fast.", "barriers_and_rates": "The barrier is the largest rise in free energy along the path, from the separate reactants, their complex, or any intermediate that is reached before that rise's top. B3LYP-D4, with estimated thermal terms, judges which minima off the path are so reached. But where such a minimum seemed deep enough to raise the barrier, and its way in lay within about 30 kJ/mol of that top, ωB97M-V at 25 °C settles it for all methods. Every method's barrier is along the path that is lowest by ωB97M-V, which needn't be its own lowest. Rates are Eyring's, with no tunnelling or recrossing. The continuum is that of pure water at 25 °C at every temperature, which is a rough stand-in for a hot or concentrated bath, and its own entropy is counted in the energy. Bringing molecules together costs a gas's entropy here, so a barrier from the separate reactants probably grows too fast with temperature, by roughly 15 kJ/mol in 100 K, and these rates give no reliable activation energy."}, "known_errors": "These calculations missed their check against measurements, in every method. On 31 measured rates of molecules in water, ωB97M-V's barriers are 13 kJ/mol (17%) off on average, which is over a hundredfold in rate. It orders 49 of 53 clearly different pairs of molecules' rates rightly, but its differences are about as far off as the measured ones are large. Against 19 etch rates of Si, Ge and their compounds, each taken as one site's barrier, it's 27 kJ/mol (30%) off, and orders only 16 of 21 clear pairs rightly, so it doesn't predict selectivities. Its 22 activation energies are 30 kJ/mol (51%) too low on average. No molecule tested an oxidation, fluoride's attack on Si, or any bond of Si or Ge but Si–O, and nothing tested HfO₂, ZrO₂, a low-k film or any III–V compound but AlN. In our own tests, three new searches in place of the one, with an earlier and less thorough way of following them up, moved 102 barriers by 4 kJ/mol (6%) on average, 13 of them by over 10, and by at most 26. Converging and vibrating the structures again in a triple-zeta basis on every atom moved 21 smaller cases' barriers by 1.2 kJ/mol (1.4%) on average, and by at most 4. The forces leave out the grid's response. Adding it, on a finer grid, moved 34 structures' free energies by 0.3 kJ/mol on average (0.4% of a typical barrier), and by at most 3.", "separate_reactants": {"about": "The zero of every level is the cluster alone at 1 mol/L, and the etchant together with its waters at 1 mol/L, each in the continuum. That leaves out the coming together of HF and H₃O⁺ from a dilute bath, whose free energy is +21 kJ/mol by ωB97M-V at 1 mol/L, from three waters round each.", "cluster": {"centre": "B5", "centre's_charge": 0.83, "centre's_neighbours": [{"atoms": "B5–N4", "group": "NH(B), which leaves", "length_ang": 1.435, "bond_order": 1.01, "charge": -0.87, "hydrogen_bonds_accepted": 0}, {"atoms": "B5–N6", "group": "NH₂", "length_ang": 1.424, "bond_order": 1.11, "charge": -0.86, "hydrogen_bonds_accepted": 0, "angle_from_the_leaving_atom": 121}, {"atoms": "B5–O7", "group": "OH", "length_ang": 1.396, "bond_order": 0.96, "charge": -0.75, "hydrogen_bonds_accepted": 0, "angle_from_the_leaving_atom": 118}], "highest_filled_eV": -9.038, "lowest_empty_eV": 0.592}, "etchant_with_its_waters": {"molecules": "HF + H₃O⁺ + 3 H₂O", "highest_filled_eV": -12.274, "imaginary_modes_counted_as_real_per_cm": ["30i"]}}, "mechanism": "associative: the centre takes a new group, and the bond breaks afterwards", "lowest_path_found": [{"point": "the reactants' complex", "molecules": "B₂H₁₀N₄O²⁺ + F⁻ + 4 H₂O", "free_energy_at_25_C_kJ_per_mol": {"ωB97M-V": -19.8, "PBE0-D3(BJ)": -24.3, "r²SCAN-D4": -25.0, "LC-ωPBE-D3(BJ)": -20.7, "ωB97M-V in C-PCM": -21.9}, "energy_without_thermal_terms_by_ωB97M-V_kJ_per_mol": -97.1, "centre": "B5", "centre's_charge": 0.89, "centre's_neighbours": [{"atoms": "B5–N4", "group": "NH(B), which leaves", "length_ang": 1.419, "bond_order": 1.07, "charge": -0.83, "hydrogen_bonds_accepted": 0}, {"atoms": "B5–N6", "group": "NH₃", "length_ang": 1.53, "bond_order": 0.77, "charge": -0.68, "hydrogen_bonds_accepted": 0, "angle_from_the_leaving_atom": 118}, {"atoms": "B5–O7", "group": "OH", "length_ang": 1.342, "bond_order": 1.14, "charge": -0.71, "hydrogen_bonds_accepted": 0, "angle_from_the_leaving_atom": 123}]}, {"point": "saddle 1", "what": "Between the two ends of its descents, B5–F8 forms.", "unstable_mode_per_cm": "140i", "that_mode_mostly_changes": ["B5–F8"], "free_energy_at_25_C_kJ_per_mol": {"ωB97M-V": -17.4, "PBE0-D3(BJ)": -11.5, "r²SCAN-D4": -17.2, "LC-ωPBE-D3(BJ)": -13.4, "ωB97M-V in C-PCM": -16.7}, "energy_without_thermal_terms_by_ωB97M-V_kJ_per_mol": -97.0, "centre": "B5", "centre's_charge": 0.86, "centre's_neighbours": [{"atoms": "B5–N4", "group": "NH(B), which leaves", "length_ang": 1.429, "bond_order": 1.02, "charge": -0.83, "hydrogen_bonds_accepted": 0}, {"atoms": "B5–N6", "group": "NH₃", "length_ang": 1.538, "bond_order": 0.76, "charge": -0.67, "hydrogen_bonds_accepted": 0, "angle_from_the_leaving_atom": 117}, {"atoms": "B5–O7", "group": "OH", "length_ang": 1.367, "bond_order": 1.05, "charge": -0.7, "hydrogen_bonds_accepted": 0, "angle_from_the_leaving_atom": 121}, {"atoms": "B5–F8", "group": "F", "length_ang": 2.196, "bond_order": 0.17, "charge": -0.62, "hydrogen_bonds_accepted": 3, "angle_from_the_leaving_atom": 101}]}, {"point": "intermediate 1", "what": "an adduct", "molecules": "B₂H₁₀N₄OF⁺ + 4 H₂O", "free_energy_at_25_C_kJ_per_mol": {"ωB97M-V": -74.2, "PBE0-D3(BJ)": -69.5, "r²SCAN-D4": -68.9, "LC-ωPBE-D3(BJ)": -71.5, "ωB97M-V in C-PCM": -82.2}, "energy_without_thermal_terms_by_ωB97M-V_kJ_per_mol": -157.4, "centre": "B5", "centre's_charge": 0.91, "centre's_neighbours": [{"atoms": "B5–N4", "group": "NH(B), which leaves", "length_ang": 1.51, "bond_order": 0.81, "charge": -0.87, "hydrogen_bonds_accepted": 0}, {"atoms": "B5–N6", "group": "NH₃", "length_ang": 1.612, "bond_order": 0.62, "charge": -0.67, "hydrogen_bonds_accepted": 0, "angle_from_the_leaving_atom": 112}, {"atoms": "B5–O7", "group": "OH", "length_ang": 1.442, "bond_order": 0.84, "charge": -0.77, "hydrogen_bonds_accepted": 1, "angle_from_the_leaving_atom": 116}, {"atoms": "B5–F8", "group": "F", "length_ang": 1.444, "bond_order": 0.7, "charge": -0.53, "hydrogen_bonds_accepted": 0, "angle_from_the_leaving_atom": 108}]}, {"point": "saddle 2", "what": "Between the two ends of its descents, H17 moves from O12 to N4, H24 moves from N1 to O9 and H29 moves from O9 to O12.", "unstable_mode_per_cm": "747i", "that_mode_mostly_changes": ["O12–H29", "O9–H29"], "free_energy_at_25_C_kJ_per_mol": {"ωB97M-V": -25.2, "PBE0-D3(BJ)": -29.8, "r²SCAN-D4": -35.3, "LC-ωPBE-D3(BJ)": -27.1, "ωB97M-V in C-PCM": -26.8}, "energy_without_thermal_terms_by_ωB97M-V_kJ_per_mol": -99.6, "centre": "B5", "centre's_charge": 0.9, "centre's_neighbours": [{"atoms": "B5–N4", "group": "NH(B), which leaves", "length_ang": 1.516, "bond_order": 0.81, "charge": -0.88, "hydrogen_bonds_accepted": 1}, {"atoms": "B5–N6", "group": "NH₃", "length_ang": 1.626, "bond_order": 0.61, "charge": -0.66, "hydrogen_bonds_accepted": 0, "angle_from_the_leaving_atom": 109}, {"atoms": "B5–O7", "group": "OH", "length_ang": 1.43, "bond_order": 0.88, "charge": -0.8, "hydrogen_bonds_accepted": 0, "angle_from_the_leaving_atom": 117}, {"atoms": "B5–F8", "group": "F", "length_ang": 1.445, "bond_order": 0.7, "charge": -0.53, "hydrogen_bonds_accepted": 0, "angle_from_the_leaving_atom": 109}], "other_changing_bonds": [{"atoms": "N1–H24", "length_ang": 1.509, "bond_order": 0.25}, {"atoms": "N4–H17", "length_ang": 1.833, "bond_order": 0.09}, {"atoms": "O9–H24", "length_ang": 1.085, "bond_order": 0.58}, {"atoms": "O9–H29", "length_ang": 1.166, "bond_order": 0.47}, {"atoms": "O12–H29", "length_ang": 1.266, "bond_order": 0.37}]}, {"point": "intermediate 2", "what": "an adduct", "molecules": "B₂H₁₀N₄OF⁺ + 4 H₂O", "free_energy_at_25_C_kJ_per_mol": {"ωB97M-V": -86.6, "PBE0-D3(BJ)": -82.3, "r²SCAN-D4": -81.1, "LC-ωPBE-D3(BJ)": -84.9, "ωB97M-V in C-PCM": -95.6}, "energy_without_thermal_terms_by_ωB97M-V_kJ_per_mol": -167.7, "centre": "B5", "centre's_charge": 0.94, "centre's_neighbours": [{"atoms": "B5–N4", "group": "NH₂(B), which leaves", "length_ang": 1.594, "bond_order": 0.65, "charge": -0.73, "hydrogen_bonds_accepted": 0}, {"atoms": "B5–N6", "group": "NH₃", "length_ang": 1.581, "bond_order": 0.68, "charge": -0.67, "hydrogen_bonds_accepted": 0, "angle_from_the_leaving_atom": 108}, {"atoms": "B5–O7", "group": "OH", "length_ang": 1.425, "bond_order": 0.88, "charge": -0.74, "hydrogen_bonds_accepted": 1, "angle_from_the_leaving_atom": 113}, {"atoms": "B5–F8", "group": "F", "length_ang": 1.415, "bond_order": 0.75, "charge": -0.49, "hydrogen_bonds_accepted": 0, "angle_from_the_leaving_atom": 107}], "imaginary_modes_counted_as_real_per_cm": ["11i"]}, {"point": "held point 1", "what": "No clearly lower saddle was found for this part, in which B5–N4 breaks. So B3LYP-D4 held that bond at a series of lengths, and relaxed each structure from its neighbour, starting from an arrangement that the learned potential had searched for. This is that scan's highest point.", "scan's_lengths_ang": [1.6, 1.66, 1.8, 1.95, 2.13, 2.3, 2.46, 2.63, 2.79, 2.95, 3.11, 3.27], "scan's_B3LYP-D4_energies_above_a_minimum_with_the_bond_whole_kJ_per_mol": [8.9, 9.0, 19.1, 36.2, 51.4, 60.0, 63.9, 65.5, 66.1, 66.6, 67.1, 67.5], "free_energy_at_25_C_kJ_per_mol": {"ωB97M-V": -19.1, "PBE0-D3(BJ)": -21.6, "r²SCAN-D4": -23.5, "LC-ωPBE-D3(BJ)": -13.5, "ωB97M-V in C-PCM": -31.2}, "energy_without_thermal_terms_by_ωB97M-V_kJ_per_mol": -93.0, "centre": "B5", "centre's_charge": 1.06, "centre's_neighbours": [{"atoms": "B5–N4", "group": "NH₂(B), which leaves", "length_ang": 3.27, "bond_order": 0, "charge": -0.83, "hydrogen_bonds_accepted": 0}, {"atoms": "B5–N6", "group": "NH₃", "length_ang": 1.51, "bond_order": 0.76, "charge": -0.73, "hydrogen_bonds_accepted": 0, "angle_from_the_leaving_atom": 99}, {"atoms": "B5–O7", "group": "OH", "length_ang": 1.317, "bond_order": 1.19, "charge": -0.73, "hydrogen_bonds_accepted": 0, "angle_from_the_leaving_atom": 82}, {"atoms": "B5–F8", "group": "F", "length_ang": 1.343, "bond_order": 0.88, "charge": -0.43, "hydrogen_bonds_accepted": 0, "angle_from_the_leaving_atom": 93}]}, {"point": "the products' complex", "molecules": "BH₅NO₂F + BH₇N₃⁺ + 3 H₂O", "free_energy_at_25_C_kJ_per_mol": {"ωB97M-V": -103.9, "PBE0-D3(BJ)": -100.5, "r²SCAN-D4": -100.0, "LC-ωPBE-D3(BJ)": -102.5, "ωB97M-V in C-PCM": -108.5}, "energy_without_thermal_terms_by_ωB97M-V_kJ_per_mol": -188.9, "centre": "B5", "centre's_charge": 0.95, "centre's_neighbours": [{"atoms": "B5–N4", "group": "NH₃(B), which leaves", "length_ang": 3.587, "bond_order": 0, "charge": -0.67, "hydrogen_bonds_accepted": 0}, {"atoms": "B5–N6", "group": "NH₃", "length_ang": 1.613, "bond_order": 0.6, "charge": -0.69, "hydrogen_bonds_accepted": 0}, {"atoms": "B5–O7", "group": "OH", "length_ang": 1.447, "bond_order": 0.83, "charge": -0.77, "hydrogen_bonds_accepted": 1}, {"atoms": "B5–F8", "group": "F", "length_ang": 1.437, "bond_order": 0.71, "charge": -0.53, "hydrogen_bonds_accepted": 0}, {"atoms": "B5–O10", "group": "OH", "length_ang": 1.436, "bond_order": 0.84, "charge": -0.78, "hydrogen_bonds_accepted": 1}]}], "net_reaction": {"about": "That bond's reaction with the neutral reagent, between separate molecules in the continuum with no explicit water, each at 1 mol/L but for water, which is pure. Against eight measured equilibria, ωB97M-V's net reactions are 28 kJ/mol (109%) too favourable for the four in which HF replaces a borate's OH, and 6 (47%) off on average for the rest. Against the NBS tables (Wagman et al., J. Phys. Chem. Ref. Data 11, Suppl. 2, 1982), ωB97M-V in SMD hydrates a lone HF 14 kJ/mol (43%) too weakly, and a water 4 kJ/mol (16%) too strongly, which by itself makes the side with HF too high.", "smiles": "F + NB(N)NB(N)O >> NB(N)N + NB(O)F", "free_energy_at_25_C_kJ_per_mol": {"ωB97M-V": -59.9, "PBE0-D3(BJ)": -57.5, "r²SCAN-D4": -63.3, "LC-ωPBE-D3(BJ)": -59.2, "CCSD(T)": -55.7, "ωB97M-V in C-PCM": -60.5}, "energy_without_thermal_terms_by_ωB97M-V_kJ_per_mol": -44.8}, "other_saddles_or_held_points": {"about": "These are the structures' own B3LYP-D4 energies, with no thermal terms, above the reactants' complex. None is on the paths above.", "list": [{"between": ["intermediate 2", "an adduct"], "is_a_saddle": true, "energy_kJ_per_mol": 20.5, "changing_bonds_ang": ["N–H 1.09", "O–H 1.24", "O–H 1.19", "O–H 1.59"]}, {"between": ["the products' complex", "an adduct"], "is_a_saddle": true, "energy_kJ_per_mol": 24.9, "changing_bonds_ang": ["N–B 2.12"]}, {"between": ["intermediate 2", "an adduct"], "is_a_saddle": true, "energy_kJ_per_mol": 25.7, "changing_bonds_ang": ["N–H 1.50", "O–H 1.09", "O–H 1.29", "O–H 1.15"]}, {"between": ["the products' complex", "an adduct"], "is_a_saddle": true, "energy_kJ_per_mol": 27.1, "changing_bonds_ang": ["N–B 2.13"]}]}, "starts_in_the_search": 9533, "doubts": ["Some of these results are doubtful; see the notes after them."], "series": ["B–NHB(NH₂)₂, with NH₂ or OH on the centre, in which what changes is the number of OH groups on the centre", "B(NH₂)(OH)–NHB(NH₂)₂ with each etchant"], "structures_ang": {"the separate cluster": ["N -0.621 2.007 1.460", "B 0.115 0.943 0.843", "N 1.485 0.731 1.188", "N -0.560 0.101 -0.131", "B -0.110 -1.018 -0.909", "N -0.981 -1.689 -1.814", "O 1.213 -1.440 -0.762", "H -0.220 2.628 2.155", "H -1.597 2.195 1.262", "H 1.975 1.302 1.867", "H 2.040 -0.010 0.778", "H -1.534 0.349 -0.290", "H -0.694 -2.483 -2.375", "H -1.949 -1.419 -1.951", "H 1.436 -2.196 -1.322"], "the reactants' complex": ["N 1.603 -2.142 0.514", "B 2.491 -1.110 -0.177", "N 3.633 -1.562 -0.833", "N 2.060 0.257 -0.153", "B 0.961 0.833 0.536", "N 0.606 2.285 0.210", "O 0.199 0.155 1.409", "F -1.982 -0.333 -1.423", "O -1.109 2.029 -1.886", "O -3.634 0.164 0.487", "O -0.599 -2.469 -1.086", "O -1.968 1.375 2.220", "H 2.064 -3.049 0.647", "H 1.267 -1.812 1.428", "H 4.258 -0.940 -1.337", "H 3.916 -2.537 -0.852", "H 2.623 0.891 -0.718", "H -0.088 2.280 -0.606", "H 1.412 2.850 -0.081", "H -4.338 0.720 0.121", "H -3.024 -0.036 -0.282", "H -2.241 1.152 3.123", "H -1.474 1.104 -1.733", "H 0.147 2.766 0.993", "H -0.611 0.628 1.772", "H 0.728 -2.303 -0.072", "H -1.220 -3.143 -0.772", "H -1.147 -1.636 -1.207", "H -2.654 0.964 1.625", "H -1.878 2.618 -1.867"], "saddle 1": ["N -2.074 -0.579 -1.913", "B -2.163 0.174 -0.582", "N -3.144 1.158 -0.465", "N -1.211 -0.147 0.429", "B -0.153 -1.107 0.420", "N 0.694 -1.229 1.698", "O -0.163 -2.148 -0.466", "F 1.464 0.037 -0.527", "O 0.433 0.061 -2.917", "O 3.325 -1.540 0.400", "O 1.187 2.421 0.478", "O 0.697 1.323 2.932", "H -2.850 -0.368 -2.550", "H -1.168 -0.325 -2.400", "H -3.260 1.719 0.374", "H -3.810 1.375 -1.200", "H -1.242 0.462 1.245", "H 1.663 -1.523 1.478", "H 0.292 -1.933 2.330", "H 0.602 -2.740 -0.422", "H 1.279 1.532 0.040", "H 0.884 0.088 -2.028", "H 0.513 0.957 -3.276", "H -2.041 -1.597 -1.779", "H 4.044 -1.034 0.807", "H 2.758 -0.868 -0.058", "H 0.747 -0.325 2.226", "H 0.380 2.806 0.104", "H 0.885 1.826 2.098", "H 1.434 1.528 3.526"], "intermediate 1": ["N -0.823 -1.387 0.454", "B -1.826 -0.226 0.584", "N -3.178 -0.611 0.711", "N -1.362 1.101 0.571", "B -0.005 1.741 0.412", "N 0.861 1.647 1.769", "O 0.840 1.187 -0.616", "F -0.205 3.159 0.226", "O 1.618 -1.176 1.970", "O 2.586 -0.834 -0.555", "O -0.536 0.622 -3.011", "O 0.424 -1.851 -2.090", "H 0.000 -1.293 1.084", "H -0.431 -1.489 -0.512", "H -3.932 0.063 0.801", "H -3.487 -1.577 0.744", "H -2.098 1.789 0.724", "H 1.740 2.169 1.688", "H 0.346 2.042 2.562", "H 0.342 1.043 -1.446", "H 1.106 0.672 2.007", "H -1.259 -2.288 0.676", "H 2.174 -1.199 1.155", "H 1.951 -1.874 2.555", "H 2.023 -0.011 -0.566", "H 3.473 -0.557 -0.826", "H -1.499 0.730 -2.973", "H -0.264 1.055 -3.835", "H 1.299 -1.610 -1.719", "H 0.120 -1.037 -2.546"], "saddle 2": ["N -1.258 -0.150 -1.630", "B -0.098 0.758 -1.739", "N -0.186 1.871 -2.611", "N 1.025 0.570 -0.855", "B 1.587 -0.737 -0.331", "N 2.588 -1.380 -1.440", "O 0.652 -1.783 -0.051", "F 2.458 -0.458 0.787", "O -2.333 0.652 0.580", "O -1.241 -1.546 2.062", "O 0.325 0.174 3.508", "O -0.291 1.685 1.378", "H -1.008 -1.109 -1.381", "H -3.074 1.268 0.451", "H 0.549 2.566 -2.696", "H -0.994 2.058 -3.195", "H 0.296 1.329 0.646", "H 3.043 -2.231 -1.092", "H 3.330 -0.726 -1.713", "H -1.896 -0.150 -2.426", "H 1.760 1.263 -1.003", "H -0.014 1.207 2.210", "H -0.080 0.453 4.343", "H -1.978 0.322 -0.391", "H 2.081 -1.634 -2.295", "H -1.690 -2.366 2.319", "H 0.040 -1.594 0.686", "H -0.251 -0.551 3.166", "H -1.409 1.207 1.025", "H -1.931 -0.969 1.684"], "intermediate 2": ["N -1.213 3.173 -1.255", "B -0.793 2.139 -0.397", "N -0.445 2.304 0.956", "N -0.681 0.731 -0.988", "B 0.763 0.342 -1.542", "N 0.706 -1.152 -2.057", "O 1.785 0.411 -0.552", "F 1.007 1.167 -2.666", "O -0.114 -0.168 2.945", "O 0.337 -2.958 0.172", "O 1.998 -1.360 1.579", "O -1.628 -1.254 0.942", "H -1.306 4.136 -0.949", "H -1.423 3.031 -2.237", "H -0.498 3.207 1.416", "H -2.546 -1.563 0.960", "H -1.351 0.638 -1.760", "H 1.599 -1.397 -2.499", "H -0.373 -0.400 3.850", "H 2.002 -0.729 0.824", "H 0.466 -3.916 0.232", "H -0.987 0.035 -0.279", "H -0.788 -0.585 2.357", "H -0.022 -1.291 -2.767", "H 1.909 1.303 -0.194", "H 0.544 -1.847 -1.299", "H 1.336 -0.970 2.195", "H 1.020 -2.534 0.758", "H -1.077 -2.028 0.671", "H -0.227 1.536 1.585"], "held point 1": ["N -0.062 -0.269 -2.753", "B 0.588 -1.291 -1.958", "N 2.005 -1.156 -1.661", "N -0.163 -2.340 -1.364", "B -1.785 -1.097 1.189", "N -0.618 -0.572 1.992", "O -2.391 -0.417 0.237", "F -2.237 -2.303 1.569", "O 0.713 2.568 0.784", "O -1.226 1.548 -0.907", "O 1.816 0.101 0.790", "O -1.025 2.050 2.840", "H -0.956 -0.499 -3.184", "H 0.513 0.272 -3.395", "H 2.510 -2.000 -1.396", "H -1.906 2.387 2.615", "H -1.146 -2.490 -1.559", "H -0.844 0.385 2.385", "H 1.306 3.311 0.596", "H 1.956 -0.328 -0.108", "H -0.534 1.986 -0.360", "H 0.265 -3.085 -0.825", "H 1.271 1.750 0.786", "H 0.265 -0.422 1.435", "H -1.937 0.423 -0.133", "H -0.376 -1.189 2.776", "H 2.586 -0.136 1.328", "H -0.734 0.994 -1.571", "H -0.425 2.410 2.144", "H 2.570 -0.591 -2.293"], "the products' complex": ["N -1.427 0.584 2.360", "B -0.220 -0.072 2.012", "N -0.068 -1.452 1.811", "N 0.982 0.810 1.679", "B 0.898 0.217 -1.857", "N 0.035 -1.104 -1.525", "O 2.305 -0.046 -1.646", "F 0.617 0.471 -3.243", "O -2.822 -0.642 -2.002", "O 0.503 1.307 -1.010", "O -2.221 1.476 -0.354", "O 3.135 -0.860 0.848", "H -2.218 0.048 2.710", "H -0.467 1.437 -0.953", "H -0.811 -2.116 2.009", "H 0.834 -1.883 1.630", "H 0.859 1.149 0.687", "H -0.967 -0.991 -1.773", "H 0.070 -1.333 -0.523", "H 2.665 -0.646 -2.315", "H 1.078 1.628 2.290", "H 0.385 -1.920 -2.036", "H -3.023 -0.313 -2.891", "H -2.065 1.186 0.574", "H -1.414 1.535 2.720", "H -2.737 0.167 -1.444", "H -2.741 2.291 -0.292", "H 1.877 0.279 1.663", "H 2.893 -0.589 -0.073", "H 4.068 -0.618 0.946"]}, "notes_on_the_results": {"doubts": ["The highest point of the climb is held point 1, and no saddle, so the barrier is only a rough one."]}, "run_times": ["search by a learned potential (OrbMol-v2) plus a model of solvation (30 atoms): 833 s on 32 vCPUs (Intel Xeon).", "convergence of saddles, with the descents to their ends, by B3LYP-D4 in C-PCM water, in PySCF, 7 runs (30 atoms): 498 to 929 s each on 8 vCPUs (AMD EPYC).", "relaxation of the lowest candidates by B3LYP-D4 in C-PCM water, in PySCF, 4 runs (30 atoms): 347 to 544 s each on 8 vCPUs (AMD EPYC).", "vibrations by B3LYP-D4 in C-PCM water, in PySCF, 8 runs (30 atoms): 692 to 1,327 s each on 16 vCPUs (AMD EPYC, Intel Xeon).", "def2-TZVPD single points in PySCF, in four functionals in SMD water, and in ωB97M-V also in C-PCM and a vacuum, 17 runs (2 to 30 atoms): 11 to 1,198 s each on 4 vCPUs (AMD EPYC, Intel Xeon).", "search by a learned potential (OrbMol-v2) plus a model of solvation, 4 runs (15 to 30 atoms): 162 to 1,422 s each on 16 vCPUs (AMD EPYC, Intel Xeon).", "relaxed scan of a bond by B3LYP-D4 in C-PCM water, in PySCF (30 atoms): 729 s on 8 vCPUs (AMD EPYC).", "relaxation of the lowest candidates by B3LYP-D4 in C-PCM water, in PySCF, 9 runs (2 to 15 atoms): 12 to 165 s each on 4 vCPUs (AMD EPYC, Intel Xeon).", "vibrations by B3LYP-D4 in C-PCM water, in PySCF, 5 runs (2 to 15 atoms): 7 to 311 s each on 4 vCPUs (AMD EPYC, Intel Xeon).", "search by a learned potential (OrbMol-v2) plus a model of solvation, 3 runs (2 to 10 atoms): 11 to 273 s each on 4 vCPUs (AMD EPYC)."]}